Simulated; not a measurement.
{"conductor": "CuAl2 (θ phase)", "boundary": "(112)[1-10] symmetric tilt boundary", "disorientation_deg": 59, "guest": "Ta in place of Cu", "series": ["The resistance that guests add to the (112)[1-10] symmetric tilt boundary of CuAl2 (θ phase)", "The resistance that Ta adds to conductors' grain boundaries"], "method": "Landauer transmission at zero bias between two semi-infinite perfect crystals, from plane-wave PAW DFT in our DFT code, in r²SCAN, PBEsol and LAK (the meta-GGA of Lebeda, Aschebrock and Kümmel), all on one structure. The junction's potential comes from a slab of 275 atoms, with about 15 Å or more of each crystal, k-points that span 38 Å or more, a Gaussian smearing of 0.1 eV and no search for lower electronic states. Each crystal's potential comes from a bulk run of its own. The plane waves fade out smoothly around 450 eV in r²SCAN, 360 eV in PBEsol and 570 eV in LAK. The conductance per area, G, is averaged over the electrons' energies at 300 K, with the atoms at rest, and is summed over 399 inequivalent k-points in r²SCAN, which the program refined. With G₁ and G₂ the perfect crystals' ballistic conductances, the specific resistance is 1/G − (1/G₁ + 1/G₂)/2, a formula that takes the arriving electrons' directions to be randomised. 1 fΩ m² is 10⁻¹⁵ Ω m². Those sizes and methods are of the cell with 1.21 guests per nm². The clean boundary has the same cutoffs, in its own repeat.", "structure_found_by": "The clean boundary is flat, ordered and at 0 K. 14,672 trials on interatomic potentials, ranked by the learned potential PET-MAD, proposed its forms, at the crystal's own composition. r²SCAN relaxed the best in a periodic bicrystal, whose boundaries are about 12 Å apart, and this is the lowest that ended soundly, or the simplest that ties with it. It was then set between two perfect crystals at r²SCAN's lattice, which were held at the offset of that bicrystal's grains, and r²SCAN relaxed the 18 Å between them again, in a slab with about 7 Å or more of each. At 1.21 guests per nm², a learned potential proposed the guest's sites, r²SCAN relaxed 7 of them, and the lowest sound one was taken. Every cell was relaxed as a bicrystal with guests at one of its two boundaries, whose grains could part and slide, and then between perfect crystals as the clean one was. The guests are an ordered array, and not a random one. The dilute guest had no moment over 0.1 μB, so no cell has spin.", "tests": "On 15 ordered grain boundaries in 11 conductors, 25 Å of each crystal in the slab changed the resistance by at most 0.5%. Relaxing a region about 10 Å thicker around each of those boundaries changed its resistance by at most 2%. As a second code, SIESTA with TBtrans repeated 200 of our smaller ordered boundaries in PBEsol, on the same structures and by the same formula. Of those, 95 had a guest, and 183 were drawn at random. It gave no result on 2 more. Our DFT code's whole resistance differed from SIESTA's by a median 1.3%, and by at most 20%. In seven null tests, in which the guest was the host's own atom in a shaken supercell, the resistance came within 1.5% of the clean boundary's, and our margin for a real change is twice that. Without the refined run, what the guests add in the main method moved by a median 0.2% of the clean boundary's resistance, and by at most 3%, in 51 cells of 19 cases. A null test at copper's coherent twin was then 3.6% off, so without that run the margin is 7% at a boundary that reflects under a tenth.", "lab_check": "We found no usable measurement of what a known amount of an impurity adds to a boundary's resistance. On elemental metals' clean boundaries this method missed its lab check, as in earlier studies, since real polycrystals resisted up to several times as much.", "doubts": ["Some of these results are doubtful; see the notes after them."], "the_dilute_site": {"about": "In r²SCAN, PBEsol and RPBE, on r²SCAN's structures, scaled to each method's lattice, at a fixed length and at 0 K. A negative energy favours the boundary over the guest's lowest such site in the bulk. In 20 tests, twice the area moved such an energy by about 0.04 eV on average (3 to 6% of the mean size), and by 0.2 eV at most. The lab check above isn't of these energies.", "sort": "in place of Cu", "distance_from_the_boundary's_plane_A": 0.02, "segregation_energy_eV": {"r²SCAN": -1.58, "PBEsol": -1.36, "RPBE": -1.22}}, "by_coverage": [{"guests_per_nm2": 1.21, "guests'_spacing_along_their_rows_and_between_those_A": [9.8, 8.5], "doubts": ["Some of these results are doubtful; see the notes after them."], "results": {"r²SCAN": {"specific_resistance_fOhm_m2": 0.876, "conductance_per_fOhm_m2": 0.5314, "perfect_crystal's_ballistic_conductance_per_fOhm_m2": 0.995, "percent_of_channels_reflected": 46.6, "program's_estimate_of_the_k_sum's_error_in_the_conductance_percent": 1.0}, "PBEsol": {"specific_resistance_fOhm_m2": 0.811, "conductance_per_fOhm_m2": 0.5607, "perfect_crystal's_ballistic_conductance_per_fOhm_m2": 1.03, "percent_of_channels_reflected": 45.5, "program's_estimate_of_the_k_sum's_error_in_the_conductance_percent": 0.8}, "LAK": {"specific_resistance_fOhm_m2": 0.9, "conductance_per_fOhm_m2": 0.5192, "perfect_crystal's_ballistic_conductance_per_fOhm_m2": 0.974, "percent_of_channels_reflected": 46.7, "program's_estimate_of_the_k_sum's_error_in_the_conductance_percent": 0.9}}, "clean_boundary's_specific_resistance_fOhm_m2": {"r²SCAN": 0.588, "PBEsol": 0.516, "LAK": 0.612}, "added_resistance_fOhm_m2": {"r²SCAN": 0.288, "PBEsol": 0.295, "LAK": 0.287}, "added_as_percent_of_the_clean": {"r²SCAN": 49, "PBEsol": 57, "LAK": 47}, "agreement": "All 3 methods with a value have it raise the resistance, by 47% to 57%.", "in_r²SCAN": {"guest's_neighbours_within_1.25_times_its_shortest_bonds_A": {"Cu": [2.63, 2.96, 3.01], "Al": [2.63, 2.7, 2.73, 2.76, 2.76, 2.81, 2.81, 2.89, 2.9, 3.24]}, "widening_over_the_clean_boundary_A": 0.09, "grains'_slide_from_the_start_A": 0.13, "largest_change_in_a_distance_under_3.5_A_from_the_start_A": 0.12, "guest's_Bader_charge_e": "left out, as the program doubted its basins"}, "notes_on_the_results": {"doubts": ["In r²SCAN and PBEsol and LAK this cell or the clean one lacks the second, refined self-consistent run, so their difference is less sure."]}}], "the_boundary": {"about": "In r²SCAN, for the clean boundary in the periodic bicrystal. A bond joins unlike atoms within 3.2 Å. An atom is disturbed if its neighbours lie, as a root mean square, over a tenth of the shortest bond from their places in either grain. So small an energy is sensitive to the k-points. ", "lattice_constants_A": [6.001, 6.001, 4.8], "energy_J_m2": 0.232, "excess_volume_A3_per_A2": 0.06, "repeat's_area_A2": 82.8, "the_boundary's_plane_is": "no mirror or glide plane", "disturbed_atoms_per_nm2": 41.1, "net_bonds_missing_per_nm2": -7.3, "shortest_distances_A": {"bicrystal": {"Al–Al": 2.61, "Al–Cu": 2.39, "Cu–Cu": 2.39}, "bulk": {"Al–Al": 2.7, "Al–Cu": 2.56, "Cu–Cu": 2.4}}}, "structure_at_1.21_guests_per_nm2": {"guest's_place_among_the_atoms_between_counted_from_0": 50, "repeat_in_the_plane_A": [[8.4873, 4.8752, 0.0], [0.0, 9.7504, 0.0]], "lower_crystal": {"fills_the_heights_below_A": 3.463, "vectors_A": [[0.0, 4.8752, 0.0], [-8.4873, 0.0, 0.0], [4.2436, -1.1814, 2.089]], "atoms_A": [["Cu", 3.226, 4.829, 5.884], ["Cu", 3.226, 3.648, 7.973], ["Al", 1.104, 8.443, 6.55], ["Al", 5.348, 4.909, 7.308], ["Al", 3.996, 7.267, 5.884], ["Al", 2.456, 6.085, 7.973]]}, "atoms_between_A": [["Cu", 3.226, 10.892, 3.791], ["Al", 2.465, 3.58, 3.794], ["Cu", 3.228, 6.012, 3.792], ["Al", 2.457, 8.449, 3.785], ["Cu", 7.469, 10.895, 3.786], ["Al", 8.239, 13.332, 3.778], ["Cu", 7.475, 6.022, 3.776], ["Al", 8.246, 8.46, 3.774], ["Al", 5.351, 4.756, 4.454], ["Al", 5.343, 9.63, 4.453], ["Al", 1.112, 6.108, 5.209], ["Al", 1.107, 1.239, 5.214], ["Cu", 7.47, 9.742, 5.865], ["Al", 6.698, 12.168, 5.877], ["Cu", 7.467, 4.849, 5.852], ["Al", 6.709, 7.291, 5.852], ["Cu", 3.233, 4.839, 5.895], ["Al", 3.983, 7.274, 5.886], ["Cu", 3.223, 9.71, 5.875], ["Al", 3.988, 2.4, 5.889], ["Al", 1.089, 8.456, 6.506], ["Al", 1.114, 3.591, 6.517], ["Al", 5.325, 9.828, 7.286], ["Al", 5.361, 4.92, 7.293], ["Al", 8.287, 6.153, 7.891], ["Cu", 7.474, 8.555, 7.917], ["Cu", 7.492, 13.402, 7.952], ["Al", 2.437, 10.986, 7.947], ["Cu", 3.186, 8.51, 7.963], ["Al", 2.426, 6.085, 7.98], ["Al", 8.239, 11.026, 7.994], ["Cu", 3.225, 3.644, 8.005], ["Al", 5.335, 7.286, 8.586], ["Al", 5.35, 12.17, 8.667], ["Al", 1.105, 3.819, 9.357], ["Al", 1.075, 8.644, 9.366], ["Al", 6.826, 5.024, 9.845], ["Al", 6.662, 9.814, 9.868], ["Al", 3.995, 4.869, 10.013], ["Al", 3.785, 9.683, 10.02], ["Cu", 7.484, 7.418, 10.066], ["Cu", 3.183, 7.267, 10.109], ["Cu", 3.196, 2.401, 10.139], ["Cu", 7.341, 12.215, 10.261], ["Al", 1.071, 6.206, 10.996], ["Al", 1.1, 1.39, 11.033], ["Al", 5.394, 6.83, 11.304], ["Al", 5.118, 11.354, 11.486], ["Al", 8.45, 8.734, 11.881], ["Al", 0.01, 8.796, 11.903], ["Ta", 5.753, 4.16, 12.09], ["Cu", 6.008, 9.118, 12.196], ["Cu", 3.277, 5.852, 12.324], ["Al", 3.085, 8.322, 12.322], ["Al", 3.03, 3.241, 12.444], ["Al", 7.34, 11.216, 12.933], ["Al", 7.306, 6.128, 13.234], ["Cu", 1.016, 7.351, 13.647], ["Cu", 0.941, 2.466, 13.65], ["Cu", 5.095, 7.295, 13.736], ["Al", 1.516, 4.951, 13.91], ["Al", 1.661, 9.855, 13.922], ["Cu", 5.054, 12.151, 13.918], ["Al", 4.374, 9.829, 14.043], ["Al", 4.314, 4.901, 14.288], ["Al", 7.189, 8.672, 14.512], ["Al", 7.165, 13.485, 14.575], ["Al", 3.007, 7.249, 15.227], ["Al", 2.945, 2.372, 15.281], ["Cu", 0.849, 8.493, 15.876], ["Al", 0.082, 6.118, 15.894], ["Cu", 0.811, 3.638, 15.909], ["Al", 0.103, 1.217, 15.908], ["Cu", 5.094, 8.477, 15.97], ["Al", 5.9, 10.957, 16.024], ["Al", 5.937, 6.122, 16.076], ["Cu", 5.103, 3.578, 16.104], ["Al", 2.967, 9.766, 16.633], ["Al", 2.959, 4.923, 16.669], ["Al", 7.21, 8.429, 17.386], ["Al", 7.238, 13.295, 17.412], ["Cu", 0.845, 9.688, 18.014], ["Al", 1.59, 7.252, 18.02], ["Cu", 0.84, 4.81, 18.028], ["Al", 1.595, 2.374, 18.02], ["Al", 4.303, 7.253, 18.069], ["Cu", 5.09, 9.685, 18.064], ["Cu", 5.081, 4.815, 18.116], ["Al", 4.29, 12.11, 18.114], ["Al", 7.207, 10.95, 18.71], ["Al", 7.209, 6.075, 18.729], ["Al", 2.951, 4.72, 19.5], ["Al", 2.956, 9.599, 19.46], ["Cu", 5.076, 5.995, 20.161], ["Al", 5.866, 3.546, 20.174], ["Cu", 5.086, 10.853, 20.153], ["Al", 5.855, 8.418, 20.151], ["Cu", 0.836, 5.98, 20.128], ["Al", 0.072, 3.538, 20.133], ["Cu", 0.836, 1.102, 20.131], ["Al", 0.08, 8.421, 20.13], ["Al", 2.956, 2.342, 20.83], ["Al", 2.953, 7.243, 20.828]], "upper_crystal": {"fills_the_heights_above_A": 21.185, "vectors_A": [[0.0, -4.8752, 0.0], [8.4873, 0.0, 0.0], [-4.2436, 1.1814, 2.089]], "atoms_A": [["Cu", 5.079, 14.543, 18.052], ["Cu", 5.079, 15.725, 20.141], ["Al", 7.201, 10.929, 18.717], ["Al", 2.957, 14.463, 19.475], ["Al", 4.309, 12.106, 18.052], ["Al", 5.849, 13.287, 20.141]]}}, "notes_on_the_results": {"doubts": ["Its disturbed atoms lie in separate layers, or spread over more than 9 Å, so it may include a fault beside the named boundary, and its values are those of the whole.", "Few or none of the search's random starts led straight to this form, so a lower one may well exist."]}, "run_times": ["r²SCAN relaxation between two leads, in our DFT code (179 atoms): 13 s on one H200.", "r²SCAN relaxation of a bicrystal and its third vector, in our DFT code, 2 runs (138 atoms): 48 to 86 s each on 32 vCPUs (AMD EPYC, Intel Xeon).", "r²SCAN relaxation between two leads, in our DFT code (179 atoms): 163 s on 32 vCPUs (AMD EPYC 9755).", "r²SCAN transmission in our DFT code, 2 runs (275 atoms): 7,194 to 11,443 s each on 32 vCPUs (Intel Xeon).", "PBEsol transmission in our DFT code (275 atoms): 2,317 s on 32 vCPUs (AMD EPYC).", "LAK transmission in our DFT code (275 atoms): 21,583 s on 32 vCPUs (AMD EPYC 9755).", "PBEsol transmission in our DFT code (275 atoms): 301 s on one H100.", "LAK transmission in our DFT code (275 atoms): 427 s on one H100."]}